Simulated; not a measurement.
{"title": "Co-reactant's ligand exchange, on β-Si₃N₄(0001) with 6.0 NH₂ and 6.0 NH per nm²: first Hf(NEtMe)₄ binds at N–H and loses NEtMe as HNEtMe; and in this step NH₃ replaces the grafted group's NEtMe with NH₂, releasing HNEtMe, helped by one NH₃ from the gas, which passes the proton on", "sort": "co-reactant's ligand exchange", "process": "Steps of this sort occur in a co-reactant's half-cycle of atomic layer deposition. These molecules and this surface are one of many combinations that were calculated for comparison, and need not be a working process.", "equation": "N–Hf(NEtMe)₃* + NH₃ + NH₃ → N–Hf(NH₂)(NEtMe)₂* + HNEtMe + NH₃", "notation": "A star marks what is bound to the surface. The atoms before a grafted atom count the surface's hydrogens that its ligands have taken, and it may be bonded to more. NEtMe is ethylmethylamido. Energies from the gas include the helping molecule's own adsorption.", "surface": "β-Si₃N₄(0001) with 6.0 NH₂ and 6.0 NH per nm², carrying the product of N–H* + Hf(NEtMe)₄ → N–Hf(NEtMe)₃* + HNEtMe. Its Hf atom is bonded to one NH and one NH₂ of the face's own", "molecules": ["Hf(NEtMe)₄, tetrakis(ethylmethylamido)hafnium (TEMAH)", "NH₃, ammonia", "HNEtMe, ethylmethylamine"], "series": [{"series": "on β-Si₃N₄(0001) with 6.0 NH₂ and 6.0 NH per nm²: first M(NEtMe)₄ binds at N–H and loses NEtMe as HNEtMe; and in this step NH₃ replaces the grafted group's NEtMe with NH₂, releasing HNEtMe, helped by one NH₃ from the gas, which passes the proton on", "what_changes": "the central atom M", "here": "Hf"}, {"series": "on β-Si₃N₄(0001) with 6.0 NH₂ and 6.0 NH per nm²: first HfL₄ binds at N–H and loses L as HL; and in this step NH₃ replaces the grafted group's L with NH₂, releasing HL, helped by one NH₃ from the gas, which passes the proton on", "what_changes": "the ligand L", "here": "NEtMe"}, {"series": "on β-Si₃N₄(0001) with 6.0 NH₂ and 6.0 NH per nm²: first Hf(NEtMe)₄ binds at N–H and loses NEtMe as HNEtMe; and in this step NH₃ replaces the grafted group's NEtMe with NH₂, releasing HNEtMe, with or without a helper, whose own adsorption counts in energies from the gas", "what_changes": "the helping molecule", "here": "one NH₃ from the gas, which passes the proton on"}], "method": {"slab": "The slab was cut from the bulk crystal, with five atomic planes. Its lowest layers are held at the bulk's places, and their cut bonds are capped with H. Its top was annealed with the learned potential PET-MAD-S 1.6, and r²SCAN+rVV10 then chose among several forms. The cell has r²SCAN+rVV10's own lattice constants. The crystal's own narrow channels run straight through the slab, to its held back. For this record DFT relaxed all but the 60 held atoms of the slab's 195 (HfSi₄₅C₉H₆₈N₇₂), in a periodic cell of 13.16 by 13.16 Å at 120° (1.50 nm²) that is 27.5 Å high.", "dft": "Plane-wave PAW DFT in our DFT code, with a cutoff of 510 eV (around which the plane waves fade out), the Γ point alone, Gaussian smearing of 0.01 eV and a dipole correction. Each gas is one molecule in a box, at the same cutoff. Structures were converged on r²SCAN+rVV10's own forces, to 0.03 eV/Å unless a doubt says otherwise, by our optimiser, in which a learned potential only chooses the next point. Each energy is then a single point with a search for lower electronic states, magnetic ones included. The values in HSE06-D3(BJ), rev-vdW-DF2, RPBE and ωB97M-V are such single points on r²SCAN+rVV10's structures, and not those methods' own minima or saddles. RPBE has no dispersion term, so can put a state that dispersion binds, as it does a large adsorbed molecule, far too high.", "search": "Paths were searched with the potential PET-MAD (PET-MAD-S 1.6, learned from r²SCAN without spin), with D3(BJ) added. From 3 choices of reacting atoms it relaxed 224 poses with the bonds half made, tried to climb from 32 of them to saddles, and drove the bonds from 20 other starts, and found 45 paths, repeats included. A second learned potential made 173 further searches for saddles and relaxed 200 poses of the adsorbed gas. The path that is given began as the second potential's proposal. 6 of the lowest paths were then tried in DFT. The record gives one that runs downhill from the gas if there is one, and otherwise the lowest, preferring those without side reactions. Each saddle has a negative curvature in DFT, and was followed down on both sides. A lower path, or another reaction altogether, may exist. Any barrier between the gas and the path's start wasn't searched for in DFT.", "zero_point_terms": "They are harmonic, from the vibrations of 16 atoms at and around the reacting bonds, with all the others held. Each is for r²SCAN+rVV10's own states, and needn't suit a method whose value is between others. None is given for a value whose free molecule isn't wholly among those atoms.", "warnings": "The optimiser's points go through the program's interface for dynamics, which can warn of a trajectory's energy whenever the search jumps to an unrelated structure. A real change of electronic state at a given structure shows against its single point, and is then listed as a doubt."}, "known_errors": ["This sort of step missed our check against measurements. Against 4 measured apparent activation energies, of silanes with silica's OH and of water with Al–CH₃, with zero-point terms added, r²SCAN+rVV10 was off by 0.27 eV on average (31% of their mean size), and too low in 2. On the same structures the error was 0.26 eV (30%) in HSE06-D3(BJ), 0.28 eV (33%) in rev-vdW-DF2, 0.48 eV (56%) in RPBE. Of 5 differences over 0.3 eV between those cases, r²SCAN+rVV10 had the right sign in 3, and was off by 0.45 eV (55%) on average. One reference was measured in supercritical CO₂, and one is our slope through two measured rates. No barrier of a metal precursor, or on a nitride, was checked. As a rough test of energies, one molecule's ligand exchanges in r²SCAN+rVV10 released this share of a whole cycle's measured heat, which includes the film's condensation: 72% for Al₂O₃.", "In 97 random steps of this kind, searched with one potential, a second search with twice the tries found a path more than 0.1 eV lower, or one with no barrier, in 16, where barriers averaged 0.9 eV. Three slower ones hadn't ended, and neither search can find a mechanism that wasn't among its routes.", "On our structures, mostly of non-metals, VASP's single points repeated 133 of r²SCAN+rVV10's barriers to 0.008 eV on average (1% of their mean size), and 159 reaction energies to 0.012 eV (1%). A finer k-mesh moved such values by under 0.01 eV on average (under 1%), and by 0.17 eV at most.", "Energies are electronic ones, extrapolated to no smearing, with no zero-point, thermal or entropy terms and no spin–orbit coupling. They hold for this slab and coverage, and the slab's size wasn't varied for this case."], "reacting_bonds": {"site_and_mechanism": "at the grafted Hf, with NH₃ passing the proton on", "bonds_to_form": ["H197–N200", "H201–N162", "Hf159–N196"], "bonds_to_break": ["N200–H201", "N196–H197"], "bonds_free_to_break_or_stay": ["Hf159–N162"]}, "outcome": "One saddle was found on the path. The path's largest rise is from the path's start to the products apart.", "values": [{"quantity": "barrier", "definition": "The energy of the saddle less that of the path's start.", "eV": {"r²SCAN+rVV10": 0.97, "HSE06-D3(BJ)": 0.99, "rev-vdW-DF2": 0.92, "RPBE": 1.07, "ωB97M-V": 1.14}, "agreement": "The slab's 4 methods with dispersion span 0.22 eV, or 23% of r²SCAN+rVV10's value.", "zero_point_term_to_add_eV": {"r²SCAN+rVV10": -0.18}}, {"quantity": "saddle's energy from the gas", "definition": "The energy of the saddle less that of the reactants apart. It's negative where the saddle lies below the gas's level.", "eV": {"r²SCAN+rVV10": 0.04, "HSE06-D3(BJ)": 0.1, "rev-vdW-DF2": 0.1, "RPBE": 0.74, "ωB97M-V": 0.31}, "agreement": "The slab's 4 methods with dispersion agree on the sign, and span 0.27 eV. RPBE, without dispersion, has the same sign as r²SCAN+rVV10.", "zero_point_term_to_add_eV": {"r²SCAN+rVV10": 0.03}}, {"quantity": "reverse barrier", "definition": "The energy of the saddle less that of the path's end.", "eV": {"r²SCAN+rVV10": 0.53, "HSE06-D3(BJ)": 0.56, "rev-vdW-DF2": 0.49, "RPBE": 0.63, "ωB97M-V": 0.73}, "agreement": "The slab's 4 methods with dispersion span 0.24 eV, or 45% of r²SCAN+rVV10's value.", "zero_point_term_to_add_eV": {"r²SCAN+rVV10": -0.16}}, {"quantity": "largest rise", "definition": "Each method's own largest rise from one state to a later one, between the reactants and the products, among the states that it calculated. In r²SCAN+rVV10 it's from the path's start to the products apart.", "eV": {"r²SCAN+rVV10": 1.24, "HSE06-D3(BJ)": 1.12, "rev-vdW-DF2": 1.04, "RPBE": 1.07, "ωB97M-V": 1.24}, "agreement": "The slab's 4 methods with dispersion span 0.20 eV, or 16% of r²SCAN+rVV10's value."}, {"quantity": "adsorption energy", "definition": "The energy of the path's start less that of the reactants apart. It's negative where the gas binds. The value includes a change of the surface's own, in which N142–Hf159 parted. Only places near the reacting sites were searched.", "eV": {"r²SCAN+rVV10": -0.93, "HSE06-D3(BJ)": -0.89, "rev-vdW-DF2": -0.82, "RPBE": -0.33, "ωB97M-V": -0.83}, "agreement": "The slab's 4 methods with dispersion agree on the sign, and span 0.11 eV, or 12% of r²SCAN+rVV10's value. RPBE, without dispersion, has the same sign as r²SCAN+rVV10.", "zero_point_term_to_add_eV": {"r²SCAN+rVV10": 0.21}}, {"quantity": "reaction energy", "definition": "The energy of the products apart less that of the reactants apart. It's negative where the step releases energy. The surface after was relaxed from this path's end, and may not be in its lowest form.", "eV": {"r²SCAN+rVV10": 0.31, "HSE06-D3(BJ)": 0.23, "rev-vdW-DF2": 0.22, "RPBE": -0.71, "ωB97M-V": 0.41}, "agreement": "The slab's 4 methods with dispersion agree on the sign, and span 0.19 eV, or 61% of r²SCAN+rVV10's value. RPBE, without dispersion, has the opposite sign to r²SCAN+rVV10."}, {"quantity": "reaction energy to the lowest product found", "definition": "The same equation's energy, to the lowest product of a separate search over sites and conformers, which a learned potential proposed and DFT relaxed. No path to that product was calculated. This case's series take this value. Its route or site, before it relaxed: at the grafted Hf, with NH₃ passing the proton on. In it Hf159 is bonded to N162, N174, N196, N134 and N142; N196 is bonded to H199, H198 and Hf159. It's the lower of the two in r²SCAN+rVV10, but in RPBE the product of the plain reaction energy lies lower.", "eV": {"r²SCAN+rVV10": -0.13, "HSE06-D3(BJ)": -0.13, "rev-vdW-DF2": -0.13, "RPBE": -0.57, "ωB97M-V": -0.1}, "agreement": "The slab's 4 methods with dispersion agree on the sign, and span 0.03 eV, or 23% of r²SCAN+rVV10's value. RPBE, without dispersion, has the same sign as r²SCAN+rVV10."}, {"quantity": "reaction energy before anything leaves", "definition": "The energy of the path's end less that of the reactants apart.", "eV": {"r²SCAN+rVV10": -0.49, "HSE06-D3(BJ)": -0.46, "rev-vdW-DF2": -0.39, "RPBE": 0.11, "ωB97M-V": -0.42}, "agreement": "The slab's 4 methods with dispersion agree on the sign, and span 0.10 eV, or 20% of r²SCAN+rVV10's value. RPBE, without dispersion, has the opposite sign to r²SCAN+rVV10.", "zero_point_term_to_add_eV": {"r²SCAN+rVV10": 0.19}}, {"quantity": "desorption energy of what leaves", "definition": "The energy of the products apart less that of the path's end. It includes the surface's relaxation afterwards, and no barrier to it was searched for.", "eV": {"r²SCAN+rVV10": 0.8, "HSE06-D3(BJ)": 0.69, "rev-vdW-DF2": 0.61, "RPBE": -0.82, "ωB97M-V": 0.84}, "agreement": "The slab's 4 methods with dispersion agree on the sign, and span 0.23 eV, or 29% of r²SCAN+rVV10's value. RPBE, without dispersion, has the opposite sign to r²SCAN+rVV10."}], "rate_constants": {"about": "log₁₀ of rates in s⁻¹ over one saddle at one site, by harmonic transition-state theory. Each takes its method's energies, and r²SCAN+rVV10's quantum vibrations of the atoms that the zero-point terms cover, with those under 50 cm⁻¹ raised to that. The spread is that of the methods with dispersion. It isn't the whole error, since tunnelling, other paths, anharmonic motion and the other atoms' entropy are left out. None is given where a barrier is too low for the theory, or from a molecule that the method binds by under 3kT. They haven't been checked against measurements, and aren't rates of growth or etching.", "tables": [{"of": "From the path's start over the saddle. The molecule can desorb instead, so this doesn't rank gases by how readily they react. The products lie above this saddle, so the whole step can be far slower.", "rates": [{"celsius": 100, "log10_per_second": {"r²SCAN+rVV10": 1.3, "HSE06-D3(BJ)": 1.0, "rev-vdW-DF2": 1.9, "RPBE": -0.1, "ωB97M-V": -1.0}, "spread_in_decades": 2.9}, {"celsius": 200, "log10_per_second": {"r²SCAN+rVV10": 3.5, "HSE06-D3(BJ)": 3.3, "rev-vdW-DF2": 4.0, "RPBE": 2.4, "ωB97M-V": 1.6}, "spread_in_decades": 2.4}, {"celsius": 300, "log10_per_second": {"r²SCAN+rVV10": 4.9, "HSE06-D3(BJ)": 4.7, "rev-vdW-DF2": 5.3, "RPBE": null, "ωB97M-V": 3.4}, "spread_in_decades": 1.9}, {"celsius": 400, "log10_per_second": {"r²SCAN+rVV10": 5.9, "HSE06-D3(BJ)": 5.8, "rev-vdW-DF2": 6.3, "RPBE": null, "ωB97M-V": 4.6}, "spread_in_decades": 1.7}]}, {"of": "Backwards from the path's end over the saddle. The molecule can desorb instead, so this doesn't rank gases by how readily they react.", "rates": [{"celsius": 100, "log10_per_second": {"r²SCAN+rVV10": 6.8, "HSE06-D3(BJ)": 6.4, "rev-vdW-DF2": 7.4, "RPBE": null, "ωB97M-V": 4.1}, "spread_in_decades": 3.3}, {"celsius": 200, "log10_per_second": {"r²SCAN+rVV10": 7.8, "HSE06-D3(BJ)": 7.5, "rev-vdW-DF2": 8.3, "RPBE": null, "ωB97M-V": 5.7}, "spread_in_decades": 2.6}, {"celsius": 300, "log10_per_second": {"r²SCAN+rVV10": 8.5, "HSE06-D3(BJ)": 8.2, "rev-vdW-DF2": 8.9, "RPBE": null, "ωB97M-V": 6.7}, "spread_in_decades": 2.2}, {"celsius": 400, "log10_per_second": {"r²SCAN+rVV10": 9.0, "HSE06-D3(BJ)": 8.7, "rev-vdW-DF2": 9.3, "RPBE": null, "ωB97M-V": 7.4}, "spread_in_decades": 1.9}]}]}, "states": {"about": "All of these are r²SCAN+rVV10's, unless a key names another method. An atom's number is its place in the cell, and a bonded neighbour is any atom within about 1.3 times the sum of the covalent radii, which at a saddle can be a mere contact. Energies count from the surface before the step, with any arriving gas far away. An imaginary wavenumber is from DFT's curvature along a direction that the optimiser's model gave, so its size is a lower limit. Stiff vibrations are the harmonic ones above 1300 cm⁻¹, of the atoms around the reacting bonds alone. A slab's gap and edges are those of the whole thin slab at its k-points, surface states and underside included, so they aren't the material's own. Where a molecule has no bound empty level, its LUMO is a state of its box. The dipole is the whole cell's, and is positive where its positive end is on top.", "in_order": [{"state": "the surface before the step", "is": "a minimum", "lengths_Å": {"Hf159–N162": 2.06}, "bonded_neighbours_Å": {"Hf159": "N174 2.06, N162 2.06, N134 2.11, N186 2.12, N142 2.64", "N162": "C161 1.45, C163 1.45, Hf159 2.06"}, "bader_charges_e": {"Hf159": 2.48, "N162": -1.23}, "gap_eV": {"r²SCAN+rVV10": 3.35, "HSE06-D3(BJ)": 3.91}, "band_edges_from_the_vacuum_eV": {"r²SCAN+rVV10": {"highest_filled": -4.3, "lowest_empty": -0.94}, "HSE06-D3(BJ)": {"highest_filled": -4.88, "lowest_empty": -0.97}}, "dipole_e_Å": 0.33}, {"state": "the first arriving gas", "is": "a molecule of NH₃", "lengths_Å": {"N196–H197": 1.01}, "stiff_vibrations_per_cm": [1669, 1671, 3472, 3592, 3593], "bonded_neighbours_Å": {"N196": "H198 1.01, H197 1.01, H199 1.01", "H197": "N196 1.01"}, "bader_charges_e": {"N196": -1.05, "H197": 0.35}, "homo_lumo_gap_eV": {"r²SCAN+rVV10": 6.23, "HSE06-D3(BJ)": 6.76}}, {"state": "the second arriving gas", "is": "a molecule of NH₃", "lengths_Å": {"N200–H201": 1.01}, "stiff_vibrations_per_cm": [1669, 1671, 3472, 3592, 3593], "bonded_neighbours_Å": {"N200": "H202 1.01, H201 1.01, H203 1.01", "H201": "N200 1.01"}, "bader_charges_e": {"N200": -1.05, "H201": 0.35}, "homo_lumo_gap_eV": {"r²SCAN+rVV10": 6.23, "HSE06-D3(BJ)": 6.76}}, {"state": "the path's start", "is": "a minimum", "energy_eV": -0.93, "lengths_Å": {"H197–N200": 2.14, "H201–N162": 2.33, "Hf159–N196": 2.42, "N200–H201": 1.02, "N196–H197": 1.02, "Hf159–N162": 2.09}, "bonded_neighbours_Å": {"Hf159": "N174 2.04, N162 2.09, N134 2.10, N186 2.11, N196 2.42", "N162": "C163 1.45, C161 1.45, Hf159 2.09", "N196": "H199 1.02, H197 1.02, H198 1.03, Hf159 2.42", "H197": "N196 1.02", "N200": "H202 1.01, H203 1.01, H201 1.02", "H201": "N200 1.02"}, "bader_charges_e": {"Hf159": 2.48, "N162": -1.25, "N196": -1.21, "H197": 0.42, "N200": -1.1, "H201": 0.39, "sum over the atoms from the gas": 0.02}, "gap_eV": {"r²SCAN+rVV10": 3.44, "HSE06-D3(BJ)": 3.96}, "dipole_e_Å": 0.66, "other_bonds_since_the_reactants": "N142–Hf159 parted"}, {"state": "the saddle", "is": "a saddle", "energy_eV": 0.04, "lengths_Å": {"H197–N200": 1.44, "H201–N162": 1.12, "Hf159–N196": 2.27, "N200–H201": 1.56, "N196–H197": 1.18, "Hf159–N162": 2.3}, "angles_deg": {"H201–N200–H197": 74, "N196–H197–N200": 162, "N200–H201–N162": 172, "Hf159–N162–H201": 106, "H197–N196–Hf159": 112, "N162–Hf159–N196": 74}, "imaginary_wavenumber_per_cm": 545, "bonded_neighbours_Å": {"Hf159": "N174 2.02, N134 2.07, N186 2.10, N196 2.27, N162 2.30, C173 2.83", "N162": "H201 1.12, C163 1.47, C161 1.48, Hf159 2.30", "N196": "H199 1.02, H198 1.03, H197 1.18, Hf159 2.27", "H197": "N196 1.18", "N200": "H203 1.02, H202 1.02", "H201": "N162 1.12"}, "bader_charges_e": {"Hf159": 2.48, "N162": -1.19, "N196": -1.31, "H197": 0.51, "N200": -1.25, "H201": 0.49}, "gap_eV": {"r²SCAN+rVV10": 3.35, "HSE06-D3(BJ)": 3.97}, "dipole_e_Å": 0.44, "other_bonds_since_the_reactants": "N142–Hf159 parted"}, {"state": "the path's end", "is": "a minimum", "energy_eV": -0.49, "lengths_Å": {"H197–N200": 1.03, "H201–N162": 1.02, "Hf159–N196": 2.15, "N200–H201": 2.13, "N196–H197": 2.05, "Hf159–N162": 2.38}, "bonded_neighbours_Å": {"Hf159": "N174 2.03, N134 2.06, N186 2.13, N196 2.15, N162 2.38, C173 2.86", "N162": "H201 1.02, C163 1.47, C161 1.48, Hf159 2.38", "N196": "H199 1.02, H198 1.02, Hf159 2.15", "H197": "N200 1.03", "N200": "H203 1.01, H202 1.01, H197 1.03", "H201": "N162 1.02"}, "bader_charges_e": {"Hf159": 2.49, "N162": -1.12, "N196": -1.35, "H197": 0.42, "N200": -1.13, "H201": 0.43}, "gap_eV": {"r²SCAN+rVV10": 3.5, "HSE06-D3(BJ)": 3.99}, "dipole_e_Å": 0.78, "other_bonds_since_the_reactants": "N142–Hf159 parted"}, {"state": "the surface after the step", "is": "a minimum", "lengths_Å": {"Hf159–N196": 2.03}, "stiff_vibrations_per_cm": [1547, 3427, 3598], "bonded_neighbours_Å": {"Hf159": "N174 2.03, N196 2.03, N134 2.03, N186 2.06, C173 2.86", "N196": "H199 1.01, H198 1.02, Hf159 2.03"}, "bader_charges_e": {"Hf159": 2.44, "N196": -1.38}, "gap_eV": {"r²SCAN+rVV10": 3.66, "HSE06-D3(BJ)": 4.18}, "band_edges_from_the_vacuum_eV": {"r²SCAN+rVV10": {"highest_filled": -4.38, "lowest_empty": -0.71}, "HSE06-D3(BJ)": {"highest_filled": -4.98, "lowest_empty": -0.8}}, "dipole_e_Å": 0.65, "other_bonds_since_the_reactants": "N142–Hf159 parted"}, {"state": "the first leaving gas", "is": "a molecule of C₃H₉N", "lengths_Å": {"H201–N162": 1.01}, "stiff_vibrations_per_cm": [1473, 3492], "bonded_neighbours_Å": {"N162": "H201 1.01, C163 1.45, C161 1.45", "H201": "N162 1.01"}, "bader_charges_e": {"N162": -1.03, "H201": 0.33}, "homo_lumo_gap_eV": {"r²SCAN+rVV10": 5.15, "HSE06-D3(BJ)": 5.6}}, {"state": "the second leaving gas", "is": "a molecule of NH₃", "lengths_Å": {"H197–N200": 1.01}, "stiff_vibrations_per_cm": [1669, 1670, 3469, 3592, 3594], "bonded_neighbours_Å": {"H197": "N200 1.01", "N200": "H203 1.01, H202 1.01, H197 1.01"}, "bader_charges_e": {"H197": 0.35, "N200": -1.05}, "homo_lumo_gap_eV": {"r²SCAN+rVV10": 6.23, "HSE06-D3(BJ)": 6.76}}]}, "structures": {"about": "Positions in Å of the reacting groups and the atoms that hold them, with the vacuum along +z. The slab is periodic in its plane, so two bonded atoms may be printed a cell apart. The minima and saddles are r²SCAN+rVV10's.", "the path's start": "N134 1.90 8.98 14.53; Hf159 1.79 9.07 16.62; C160 -0.75 5.85 17.77; C161 -0.66 7.25 17.15; N162 0.29 8.16 17.75; C163 -0.15 8.64 19.05; H164 -0.97 5.90 18.84; H165 0.19 5.31 17.64; H166 -1.54 5.27 17.29; H167 -0.43 7.14 16.09; H168 -1.67 7.70 17.20; H169 -1.19 8.98 19.02; H170 0.47 9.48 19.37; H171 -0.09 7.88 19.84; C173 3.71 9.22 19.01; N174 3.58 9.35 17.57; N186 1.06 11.00 17.09; N196 2.40 6.75 16.30; H197 2.54 6.30 17.21; H198 1.68 6.21 15.80; H199 3.26 6.63 15.77; N200 2.23 5.95 19.30; H201 1.60 6.71 19.03; H202 2.84 6.30 20.02; H203 1.65 5.23 19.72", "the saddle": "N134 1.92 8.96 14.51; Hf159 2.09 8.90 16.57; C160 -1.03 6.01 17.67; C161 -0.47 7.36 17.27; N162 0.73 7.77 18.04; C163 0.38 8.39 19.33; H164 -1.32 5.99 18.73; H165 -0.30 5.22 17.51; H166 -1.92 5.77 17.08; H167 -0.21 7.33 16.20; H168 -1.23 8.14 17.38; H169 -0.18 9.31 19.19; H170 1.30 8.62 19.87; H171 -0.20 7.70 19.95; C173 4.11 8.59 18.54; N174 3.92 9.34 17.30; N186 1.07 10.64 17.14; N196 2.53 6.69 16.27; H197 2.55 6.09 17.30; H198 1.81 6.20 15.73; H199 3.39 6.53 15.75; N200 2.23 5.64 18.63; H201 1.29 6.85 18.34; H202 2.97 5.66 19.32; H203 1.79 4.73 18.73", "the path's end": "N134 1.96 8.97 14.50; Hf159 2.18 8.85 16.54; C160 -1.16 6.04 17.61; C161 -0.52 7.35 17.19; N162 0.67 7.72 17.99; C163 0.33 8.29 19.30; H164 -1.52 6.07 18.64; H165 -0.44 5.22 17.53; H166 -2.00 5.80 16.96; H167 -0.21 7.27 16.14; H168 -1.23 8.18 17.26; H169 -0.18 9.24 19.17; H170 1.25 8.47 19.86; H171 -0.30 7.61 19.88; C173 4.23 8.63 18.53; N174 4.00 9.35 17.29; N186 1.08 10.57 17.17; N196 2.61 6.74 16.38; H197 2.83 5.72 18.14; H198 1.90 6.12 16.00; H199 3.42 6.60 15.79; N200 2.50 5.43 19.08; H201 1.20 6.86 18.18; H202 3.28 5.53 19.72; H203 2.29 4.44 19.04"}, "run_times": ["search for the lowest product with the learned potential PET-MAD and D3(BJ), 2 runs (203 to 208 atoms): 779 to 1,248 s each on 16 vCPUs (AMD EPYC, Intel Xeon).", "first guesses at the step's saddles with the learned potential PET-MAD and D3(BJ), 2 runs (203 to 208 atoms): 954 to 1,468 s each on 16 vCPUs (AMD EPYC, Intel Xeon).", "relaxations with a learned potential, and not DFT, 3 runs (186 to 203 atoms): 47 to 78 s each on one shared H100.", "checks of the proposed structures with the learned potential PET-MAD and D3(BJ), 3 runs (203 to 208 atoms): 112 to 682 s each on 8 vCPUs (AMD EPYC, Intel Xeon).", "r²SCAN+rVV10 relaxation in our DFT code, with the learned potential PET-MAD choosing the steps, 16 runs (159 to 203 atoms): 34 to 366 s each on 16 vCPUs (AMD EPYC, Intel Xeon).", "r²SCAN+rVV10 single point in our DFT code, with a search for lower electronic states, 19 runs (159 to 203 atoms): 48 to 201 s each on 16 vCPUs (AMD EPYC, Intel Xeon).", "r²SCAN+rVV10 relaxation of a molecule in our DFT code, with the learned potential PET-MAD choosing the steps (49 atoms): 59 s on 16 vCPUs (AMD EPYC).", "r²SCAN+rVV10 single point of a molecule in our DFT code, with a search for lower electronic states (49 atoms): 69 s on 16 vCPUs (AMD EPYC).", "search for the step's paths with the learned potential PET-MAD and D3(BJ) (203 atoms): 17,573 s on 16 vCPUs (AMD EPYC).", "searches for saddles and their ends with a learned potential, and not DFT, 3 runs (203 atoms): 53 to 506 s each on one shared H100.", "turning groups about their bonds, with no energies: 6 s on 4 vCPUs (AMD EPYC).", "r²SCAN+rVV10 relaxation of a molecule in our DFT code, with the learned potential PET-MAD choosing the steps, 4 runs (4 to 13 atoms): 14 to 39 s each on 8 vCPUs (AMD EPYC).", "r²SCAN+rVV10 single point of a molecule in our DFT code, with a search for lower electronic states, 4 runs (4 to 13 atoms): 14 to 38 s each on 8 vCPUs (AMD EPYC).", "r²SCAN+rVV10 search for saddles and their ends in our DFT code, with the learned potential PET-MAD choosing the steps (203 atoms): 1,773 s on 16 vCPUs (AMD EPYC).", "rev-vdW-DF2 single point in our DFT code, with a search for lower electronic states, 2 runs (186 to 195 atoms): 74 to 88 s each on 16 vCPUs (AMD EPYC).", "RPBE single point in our DFT code, with a search for lower electronic states, 2 runs (186 to 195 atoms): 44 to 70 s each on 16 vCPUs (AMD EPYC).", "HSE06-D3(BJ) single point in our DFT code, with a search for lower electronic states (186 atoms): 17 s on one H200.", "ωB97M-V single point in our DFT code, with a search for lower electronic states, 2 runs (186 to 195 atoms): 30 to 44 s each on one H200.", "rev-vdW-DF2 single point of a molecule in our DFT code, with a search for lower electronic states, 3 runs (4 to 13 atoms): 11 to 26 s each on 8 vCPUs (AMD EPYC, Intel Xeon).", "RPBE single point of a molecule in our DFT code, with a search for lower electronic states, 3 runs (4 to 13 atoms): 7 to 13 s each on 8 vCPUs (AMD EPYC, Intel Xeon).", "HSE06-D3(BJ) single point of a molecule in our DFT code, with a search for lower electronic states, 3 runs (4 to 13 atoms): 15 to 25 s each on 8 vCPUs (AMD EPYC, Intel Xeon).", "ωB97M-V single point of a molecule in our DFT code, with a search for lower electronic states, 3 runs (4 to 13 atoms): 38 to 79 s each on 8 vCPUs (AMD EPYC, Intel Xeon).", "HSE06-D3(BJ) single point in our DFT code, with a search for lower electronic states (195 atoms): 18 s on one H100.", "rev-vdW-DF2 single points on 4 structures in our DFT code, with a search for lower electronic states (203 atoms): 289 s on 16 vCPUs (AMD EPYC).", "RPBE single points on 4 structures in our DFT code, with a search for lower electronic states (203 atoms): 182 s on 16 vCPUs (Intel Xeon).", "HSE06-D3(BJ) single points on 4 structures in our DFT code, with a search for lower electronic states (203 atoms): 61 s on one H200.", "ωB97M-V single points on 4 structures in our DFT code, with a search for lower electronic states (203 atoms): 144 s on one H200.", "r²SCAN+rVV10 force constants by finite differences in our DFT code, 5 runs (186 to 203 atoms): 588 to 2,911 s each on 16 vCPUs (AMD EPYC, Intel Xeon).", "r²SCAN+rVV10 force constants by finite differences in our DFT code, 3 runs (4 to 13 atoms): 47 to 179 s each on 8 vCPUs (AMD EPYC, Intel Xeon)."]}